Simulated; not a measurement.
{"formula": "Y2NbPt9", "space_group": "P4/mmm", "property": "electric field gradients and quadrupole couplings", "method": {"name": "r²SCAN", "program": "dft", "known_error": "These runs use's own PAW data, which differ from the ground state's."}, "notes": ["The gradients are for atoms at rest. Vzz is the tensor's principal value of largest size. A coupling is the size of eQVzz/h, for the isotope's tabulated quadrupole moment Q (Stone, IAEA, INDC(NDS)-0833, 2021). A site's number counts its element's sites in the structure's order.", "Spin–orbit coupling is left out, which can move the gradients at and beside Pt. In our tests it moved some heavy elements' by next to nothing, and Bi's in Bi₂Se₃ by over half."], "caution": "Some of these results are doubtful; see the notes after them.", "values": {"sites": {"Y": {"Vzz_1e21_V_per_m2": 0.74, "asymmetry": 0.0}, "Nb": {"Vzz_1e21_V_per_m2": -2.18, "asymmetry": 0.0, "isotope": "93Nb", "quadrupole_coupling_size_MHz": 16.9, "highest_NQR_line_MHz": 2.81}, "Pt1": {"Vzz_1e21_V_per_m2": -7.65, "asymmetry": 0.0, "Vzz_axis": "along c"}, "Pt2": {"Vzz_1e21_V_per_m2": -11.8, "asymmetry": 0.17, "Vzz_axis": "at right angles to c"}, "Pt3": {"Vzz_1e21_V_per_m2": -11.7, "asymmetry": 0.0, "Vzz_axis": "along c"}, "Pt4": {"Vzz_1e21_V_per_m2": -8.77, "asymmetry": 0.09, "Vzz_axis": "at right angles to c"}}}, "structure": {"cell": {"a": 4.054, "c": 12.176}, "sites": [["Y", "2g", 0, 0, 0.3329], ["Nb", "1a", 0, 0, 0], ["Pt", "1c", 0.5, 0.5, 0], ["Pt", "2e", 0, 0.5, 0.5], ["Pt", "2h", 0.5, 0.5, 0.3274], ["Pt", "4i", 0, 0.5, 0.1543]], "relaxed_in": "r²SCAN", "starting_structure": "a calculated one from the Alexandria database"}, "ground_state": {"method": "r²SCAN", "program": "dft", "energy_above_hull_meV_per_atom": 0, "magnetic_order": "none"}, "notes_on_the_results": {"notes": ["By Löwdin's projections in the DFT code, Pt2's d orbitals hold 9.02 electrons, and dxy + dx²−y² − (dxz + dyz)/2 − dz² is +0.04, with z along the axis of Vzz; Pt3's d orbitals hold 9.04 electrons, and dxy + dx²−y² − (dxz + dyz)/2 − dz² is +0.05, with z along the axis of Vzz; Pt4's d orbitals hold 8.96 electrons, and dxy + dx²−y² − (dxz + dyz)/2 − dz² is −0.01, with z along the axis of Vzz. These counts move charge from anions to cations, so they compare only between sites with like neighbours, and to about 0.03 electron. A positive imbalance makes Vzz more positive, but uneven p orbitals, which aren't counted, often outweigh it.", "The gradient at Pt1, Pt2, Pt3 and Pt4 is what is left of large parts that cancel.", "At Y and Nb, a coarser mesh of k-points may change the gradient by up to a quarter, or by 0.04 × 10²¹ V/m² where it is small.", "We haven't compared a gradient at Pt1, Pt2, Pt3 and Pt4 with measurement, so the known error doesn't cover it."]}, "run_times": {"this_property": ["r²SCAN single point with electric field gradients (12 atoms, 968 k-points): 2.0 min on 4 vCPUs (Intel Xeon).", "r²SCAN single point with electric field gradients on a coarser k-mesh as a check (12 atoms, 432 k-points): 79 s on 4 vCPUs (Intel Xeon).", "r²SCAN single point (12 atoms, 432 k-points): 34 s on 4 vCPUs (AMD EPYC).", "Together these used 16 vCPU-minutes."]}}